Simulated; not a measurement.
{"formula": "CsBaCoF6", "space_group": "Imma", "property": "orbital make-up of the electronic states", "method": {"name": "r²SCAN+U (U = 2.3 eV on Co), with Löwdin's projections of the states", "program": "our DFT code", "known_error": "In our tests on eleven compounds of Cr to Ni, VASP's U, which acts on other orbitals than our DFT code's, gave the d states 1 to 9 points more of the valence edge, in one made the lowest empty state another band's, and moved the d states' centre up by up to 0.4 eV and the anion's p down by up to 0.6 in the five where those were compared, while another choice of orbitals often changes a share by 10 to 60% of itself."}, "notes": ["Our DFT code projects the states on free atoms' orbitals, made orthogonal by Löwdin's method, and our own script averages over energy, so counts and shares are approximate.", "A shell's centre is the mean energy of the middle 80% of its filled states, over all its element's atoms, and its marks are the means around their 10% and 90% points. Its count includes its share of the bonds, so a formally empty shell has one too.", "What a shell has below the lowest energy that is counted, as in the 2s bands of N, O and F, is left out, so its count can be short.", "Energies are from the valence-band top, and states are counted down to −12 eV, or −17 for Cs 5p and Ba 5p. A shell may have gaps between its marks, so its centre is a mean and needn't be a level. Weight in a distant band can pull a mark far out, and the centre too.", "The U lowers the filled states of the shell that it acts on and raises the empty ones, so these figures depend on its size.", "The shares of the highest filled and the lowest empty state are means over any states that are degenerate with them. Those within 0.3 eV can differ, since a flatter band nearby can outweigh that state.", "The rest of the states lies in shells that aren't named, such as most elements' outer s, or in no orbital, as between the atoms. Most metals' empty p shells aren't projected on, so their neighbours' counts and shares take in part of that weight.", "The empty d shell of Ba is projected on for the shares, and not for the counts.", "The empty d shell of Cs isn't projected on, so the other atoms' shares take in part of that weight.", "The d shell of Ba is wide enough to take in part of the neighbours' states, so its weight in the filled states can be too high.", "These states are calculated without spin–orbit coupling, which would split Ba 5p and Cs 5p.", "The remaining notes are on the crystal's structure and ground state.", "In our tests on five chlorides and bromides, the gap in r²SCAN with a U was up to 1.5 eV too narrow. We have tested no fluoride, whose gap may be several eV too narrow.", "r²SCAN+U can choose the wrong magnetic order, or give one to a crystal that really has none."], "caution": "The crystal's structure or ground state is in some doubt; see the notes after the results.", "structure": {"cell": {"a": 7.628, "b": 8.501, "c": 10.402}, "sites": [["Cs", "4e", 0, 0.25, 0.5925], ["Ba", "4a", 0, 0, 0], ["Co", "4c", 0.25, 0.25, 0.25], ["F", "4e", 0, 0.25, 0.1865], ["F", "4e", 0, 0.25, 0.8716], ["F", "16j", 0.21, 0.0903, 0.3727]], "relaxed_in": "r²SCAN+U (U = 2.3 eV on Co)", "starting_structure": "a calculated one from the Alexandria database"}, "values": {"filled_shells": {"Cs 5p": {"electrons_per_atom": 6.0, "centre_eV": -4.8, "lower_mark_eV": -5.0, "upper_mark_eV": -3.8}, "Ba 5p": {"electrons_per_atom": 5.9, "centre_eV": -8.91, "lower_mark_eV": -9.0, "upper_mark_eV": -7.4}, "Co 3d": {"electrons_per_atom": 6.6, "centre_eV": -4.42, "lower_mark_eV": -6.4, "upper_mark_eV": -0.6}, "F 2p": {"electrons_per_atom": 5.7, "centre_eV": -1.82, "lower_mark_eV": -4.0, "upper_mark_eV": -0.6}}, "shares_within_0.3_eV_of_the_valence_band_top_percent": {"F 2p": 68, "Co 3d": 28, "Ba 5d": 1, "the rest": 3}, "shares_within_0.3_eV_of_the_conduction_band_bottom_percent": {"Co 3d": 86, "F 2p": 13, "the rest": 1}, "shares_of_the_highest_filled_state_percent": {"F 2p": 74, "Co 3d": 23, "the rest": 2}, "shares_of_the_lowest_empty_state_percent": {"Co 3d": 83, "F 2p": 15, "Ba 5d": 1, "the rest": 1}}, "ground_state": {"method": "r²SCAN+U", "program": "our DFT code", "energy_above_hull_meV_per_atom": 31, "magnetic_order": "antiferromagnetic"}, "notes_on_the_results": {"notes": ["The highest energy at which Cs 5p holds most of the states is −4.58 eV, with no empty range between that and the next filled states. The highest energy at which Ba 5p holds most of the states is −8.58 eV, and the next band begins 2.05 eV above that.", "The remaining notes are on the crystal's structure and ground state.", "The electrons with a U may settle in several states, and this is the lowest that a search found in this cell."]}, "run_times": {"this_property": ["Our DFT code, r²SCAN+U single point with density of states, 2 runs (18 atoms, 4×4×4 k-mesh, 9×9×9 k-mesh for the density of states, spin-polarised): 50 s each on 16 vCPUs (AMD EPYC).", "Of these, the runs added for the analysis of the shells (methods run: r²SCAN+U) used 13 vCPU-minutes.", "Of these, the runs added for the analysis of the band edges (methods run: r²SCAN+U) used 13 vCPU-minutes.", "A calculation may also rest on runs that weren't added for it."]}}